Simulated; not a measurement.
{"formula": "Sc2ZrFe9", "space_group": "R-3m", "property": "magnetocrystalline anisotropy and orbital moments", "method": {"name": "r²SCAN with spin–orbit coupling, in the projected form, by second variation, summed by tetrahedra, without the spins' canting", "program": "dft", "known_error": "On 20 ferromagnetic metals in our tests, given their measured structures and orders, it had the measured easy direction for 16 and the anisotropy constant within a factor of two for 10, but another order can reverse its sign. r²SCAN has no unique form for spins that can tilt. On 60 random magnets with small cells, in the DFT code but with smearing, older PAW data and coarser k-meshes, the spin–orbit part in its multicollinear form, which we trust less, differed from the projected form's by a median of 21%, and had the other sign for 6."}, "notes": ["The anisotropy is for 0 K, and includes the dipolar energy. We haven't tested the orbital moments against measurements.", "An element's sites are numbered as they come in the structure.", "The remaining notes are on the crystal's structure and ground state.", "r²SCAN puts the magnetic metals Cr, Fe and Co too low in energy beside many of their compounds, so one that has been made can seem unstable, most of all where that element is among its competing phases.", "r²SCAN can give a metal moments that are too large, or that the real one lacks, and can choose the wrong order."], "values": {"anisotropy_constant_MJ_per_m3": -0.76, "anisotropy_energy_meV_per_magnetic_atom": -0.09, "easy_plane_at_right_angles_to": "c", "direction_is_clear_of_the_k_point_error": true, "field_that_turns_it_out_of_the_plane_T": 1.5, "spin_magnetisation_T": 1.25, "orbital_moments_μB": {"spins along c": {"Sc": -0.003, "Zr": -0.024, "Fe1": 0.034, "Fe2": 0.037, "Fe3": 0.041}, "spins along a": {"Sc": -0.003, "Zr": -0.02, "Fe1": 0.043, "Fe2": 0.043, "Fe3": 0.042}}}, "structure": {"cell": {"a": 4.96, "c": 23.985}, "sites": [["Sc", "6c", 0, 0, 0.1433], ["Zr", "3a", 0, 0, 0], ["Fe", "3b", 0, 0, 0.5], ["Fe", "6c", 0, 0, 0.3329], ["Fe", "18h", 0.1663, 0.8337, 0.2504]], "relaxed_in": "r²SCAN", "starting_structure": "a calculated one from the Alexandria database"}, "ground_state": {"method": "r²SCAN", "program": "dft", "energy_above_hull_meV_per_atom": 46, "magnetic_order": "ferrimagnetic"}, "notes_on_the_results": {"notes": ["Spin–orbit coupling is added to the collinear state by second variation. In r²SCAN the spin moments within atomic spheres are Sc −0.65, Zr −0.70, Fe1 2.44, Fe2 2.61, Fe3 2.57 μB. The magnetic atoms are taken to be those of Fe1, Fe2 and Fe3.", "The spins lie in the plane at right angles to c. Along c they cost 0.090 meV per magnetic atom more, so K = −0.76 MJ/m³, to within about 0.01 from the k-points and how they are summed.", "In meV per magnetic atom, the energy along a less that along c is made of −0.108 from spin–orbit coupling in second variation with smearing, +0.000 from removing the smearing and +0.018 from the dipolar fields between the atoms (without a sample's shape). Half the change in each element's spin–orbit energy is Sc +0.000, Zr −0.006, Fe −0.101. That splits what two elements cause together equally between them, and would add up to the first part if second order were exact.", "Orbital moments are means over a site's atoms, projected on orthogonalised (Löwdin) atomic orbitals, in second variation, and positive where parallel to the atom's spin.", "As a magnet it has no easy axis, and so no magnetic hardness.", "The dipolar part is summed over the spin density of the run without spin–orbit coupling. It leaves out each atom's field on itself, taking an atom to be all the points that lie nearest to it. With touching spheres as the atoms, it would be +0.019 meV per magnetic atom, in place of +0.018.", "In its projected form, r²SCAN sees the spin density only along the direction that is being tested, so a tilt of the spins away from that direction has no exchange field. Symmetry lets the spins cant when they lie along some of these directions. The projected form leaves out the energy of that canting, which can exceed the whole anisotropy, and reverse its sign.", "The finest k-mesh has 2,048 points. The directions' energies are summed on it by tetrahedra, which have no smearing but converge more slowly with the k-mesh. The density, the spin and orbital moments and the elements' shares have a Gaussian smearing of 0.1 eV. The PAW data and the cutoff, of 561 eV, are the defaults of the DFT code."]}, "run_times": {"this_property": ["r²SCAN single point (12 atoms, 256 k-points, spin-polarised): 29 s on 4 vCPUs (Intel Xeon).", "NumPy and SciPy, dipolar sum over the spin density: 8 s on 4 vCPUs (Intel Xeon).", "r²SCAN single point with force-theorem magnetic anisotropy, continued from the converged state (12 atoms, 256 k-points, 2,048-point k-mesh for the non-self-consistent bands, spin-polarised): 4.7 min on 4 vCPUs (Intel Xeon).", "Together these used 21 vCPU-minutes."]}}